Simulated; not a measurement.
{"material": "amorphous Hf₆₂Ti₃₈ oxide", "family": "amorphous high-κ oxides", "design": {"base": "Hf", "second": "Ti", "second_percent": 38, "third": null, "third_percent": 0, "fourth": null, "fourth_percent": 0, "nitrogen": 0}, "nominal_atomic_percent": {"Hf": 20.67, "O": 66.67, "Ti": 12.67}, "method": "One cell of this glass, which learned potentials quenched from the melt and DFT then relaxed. One cell's values scatter about the glass's. Springs kept the hot anions from pairing. So fast a quench leaves more disorder than a real glass has, and the composition may really crystallise or unmix. VASP then calculated the cells in r²SCAN+rVV10 at one k-point, without spin. A learned potential proposes how the ions follow a strain or a field, and directions in which it slides are pinned. That can leave one cell's modulus a fifth too high. The moduli are Voigt's averages, an upper bound. Neighbours are counted within 1.32 times the cation's usual distance to its three nearest anions, and their means are over the cations. The mean bond length averages each kind of bond's median. The formation energy is from the elements' crystals and molecules, with no correction. The electrons' responses are plain r²SCAN's. The spectrum is of independent electrons on a finer mesh, with the empty bands raised by HSE06's shift. Tauc's line is fitted where α is 30,000 to 200,000 per cm, and no gap is given where it ends well below the cells' lowest transitions. The index is at 633 nm, from ε∞ in a finite field, with that spectrum's dispersion.", "check_against_measurements": {"summary": "Against measurements on dense films and bulk glasses of oxides and oxynitrides, this method's mean error, and its root-mean-square error in a change, were: density 1% low and 5% (45 cases); Young's modulus 18% low and 21% (29 cases); index 1% high and 3% (34 cases); dielectric constant κ 3% low and 37% (76 cases); Tauc gap 13% low and 23% (31 cases, and 1 with no value). Over amorphous materials of all sorts, they were 1% high and 2% for 50 bond lengths, and 1% high and 13% for 53 coordination numbers. No formation energy or thermal conductivity was compared.", "properties": {"density": {"bar": "met", "least_change_taken_as_resolved": "12%"}, "Young's modulus": {"bar": "missed, with an error in a change of 21% (23% among films), against a bar of 11% and 64% for predicting no change", "least_change_taken_as_resolved": "26%"}, "refractive index": {"bar": "missed, with an error in a change of 4.1% among films, against a bar of 3.5% and 19% for predicting no change", "least_change_taken_as_resolved": "7%"}, "dielectric constant κ": {"bar": "missed, with an error in a change of 37% (45% among films), against a bar of 15% and 90% for predicting no change", "least_change_taken_as_resolved": "57%"}, "Tauc gap": {"bar": "missed, with an error in a change of 23%, against a bar of 9% and 39% for predicting no change", "least_change_taken_as_resolved": "26%"}, "mean bond length": {"bar": "missed, with an error in a change of 2.7% among films, against a bar of 2% and 22% for predicting no change", "least_change_taken_as_resolved": "4%"}, "mean coordination number": {"bar": "missed, with an error in a change of 13% (15% among films), against a bar of 10% and 69% for predicting no change", "least_change_taken_as_resolved": "17%"}}}, "atoms_in_the_cell": {"Hf": 21, "O": 68, "Ti": 13}, "density_g_per_cm3": 7.574, "youngs_modulus_gpa": 161.493, "mean_coordination": 6.176, "mean_bond_length_angstrom": 2.048, "formation_energy_ev_per_atom": -3.573, "static_dielectric_constant": 23.855, "refractive_index": 2.22, "tauc_gap_ev": 4.419, "bulk_modulus_gpa": 137.965, "shear_modulus_gpa": 61.879, "electronic_dielectric_constant": 4.728, "hse06_gap_between_levels_at_gamma_ev": 4.373, "failures": [], "structure_from_the_learned_potential": {"cubic_cell_side_angstrom": 10.633, "positions_angstrom": {"Hf": [[7.779, 1.282, 1.958], [2.438, 8.602, 10.291], [9.666, 6.938, 1.913], [5.041, 9.747, 4.642], [9.646, 9.77, 0.224], [6.133, 5.223, 5.33], [9.999, 6.79, 5.387], [2.797, 5.049, 4.37], [3.925, 2.515, 6.471], [1.621, 8.757, 2.952], [8.523, 9.486, 3.822], [8.78, 1.36, 8.813], [1.383, 0.717, 8.409], [5.122, 9.605, 1.393], [5.633, 3.88, 8.876], [3.176, 1.903, 0.289], [0.495, 3.923, 6.496], [5.327, 4.036, 1.808], [8.175, 5.775, 7.874], [0.84, 2.243, 2.992], [7.548, 8.804, 7.052]], "O": [[6.532, 5.307, 3.231], [1.486, 4.169, 2.964], [3.712, 2.764, 2.118], [6.741, 10.261, 2.543], [5.722, 5.928, 0.934], [9.274, 10.374, 2.074], [4.604, 3.648, 4.714], [4.766, 5.883, 9.159], [7.681, 3.686, 4.694], [2.731, 9.527, 4.695], [4.283, 6.12, 5.437], [3.213, 8.811, 1.547], [2.494, 7.18, 4.026], [4.618, 3.49, 10.603], [9.207, 8.878, 5.664], [7.302, 3.378, 1.291], [4.907, 1.821, 8.272], [2.668, 1.015, 6.818], [1.013, 5.602, 5.354], [2.065, 2.411, 9.323], [1.589, 1.464, 1.373], [9.411, 5.603, 3.712], [6.998, 7.466, 8.512], [3.71, 5.33, 2.42], [7.957, 7.696, 2.909], [9.42, 4.982, 6.416], [2.957, 0.044, 9.604], [8.038, 0.546, 0.013], [0.988, 8.053, 6.092], [2.829, 7.034, 7.58], [3.931, 4.112, 7.766], [0.417, 0.023, 6.657], [4.458, 8.694, 6.224], [0.68, 0.017, 3.68], [6.061, 2.246, 2.874], [8.225, 1.634, 6.865], [6.895, 9.448, 5.204], [0.886, 9.194, 0.938], [2.359, 3.658, 5.856], [1.547, 4.129, 0.333], [8.296, 0.874, 4.122], [2.499, 6.537, 10.313], [10.498, 0.526, 9.675], [9.478, 7.336, 7.487], [6.606, 4.491, 7.128], [9.212, 7.859, 0.245], [10.331, 8.136, 3.541], [5.198, 8.184, 3.179], [1.059, 6.749, 1.898], [4.576, 8.697, 9.908], [10.538, 2.474, 5.121], [6.48, 8.195, 0.815], [1.111, 9.094, 8.727], [8.909, 9.839, 8.211], [9.69, 2.766, 10.445], [7.398, 2.814, 9.258], [5.05, 0.657, 0.212], [2.46, 1.742, 4.258], [4.936, 1.058, 5.297], [6.258, 10.081, 8.078], [9.389, 2.708, 2.692], [7.411, 6.71, 5.958], [10.58, 2.466, 7.985], [1.307, 4.77, 8.221], [9.577, 4.896, 9.189], [8.898, 5.21, 1.3], [4.265, 0.126, 2.924], [7.106, 5.264, 9.614]], "Ti": [[1.654, 0.32, 5.197], [8.366, 4.065, 10.451], [10.555, 8.937, 7.322], [2.161, 5.423, 1.4], [2.96, 5.655, 8.597], [0.472, 3.637, 9.531], [5.886, 7.083, 9.959], [6.313, 7.056, 2.35], [8.663, 2.196, 5.268], [4.941, 0.097, 9.017], [8.404, 4.288, 2.988], [3.01, 7.704, 5.811], [4.433, 1.831, 3.582]]}}, "structure_relaxed_by_dft": {"cubic_cell_side_angstrom": 10.617, "positions_angstrom": {"Hf": [[7.762, 1.28, 1.944], [2.445, 8.597, 10.264], [9.656, 6.926, 1.912], [5.028, 9.737, 4.639], [9.636, 9.757, 0.216], [6.12, 5.219, 5.322], [9.994, 6.784, 5.367], [2.782, 5.026, 4.366], [3.903, 2.504, 6.458], [1.63, 8.725, 2.938], [8.523, 9.479, 3.809], [8.764, 1.35, 8.795], [1.387, 0.701, 8.388], [5.102, 9.603, 1.377], [5.621, 3.868, 8.858], [3.151, 1.949, 0.28], [0.477, 3.92, 6.491], [5.329, 4.024, 1.813], [8.16, 5.766, 7.855], [0.823, 2.225, 3.008], [7.536, 8.791, 7.034]], "O": [[6.52, 5.298, 3.227], [1.479, 4.149, 2.958], [3.705, 2.775, 2.13], [6.733, 10.243, 2.517], [5.714, 5.91, 0.942], [9.266, 10.369, 2.066], [4.585, 3.646, 4.712], [4.752, 5.878, 9.148], [7.66, 3.679, 4.684], [2.736, 9.5, 4.668], [4.268, 6.103, 5.44], [3.21, 8.805, 1.546], [2.492, 7.158, 4.023], [4.624, 3.499, 10.594], [9.201, 8.879, 5.657], [7.301, 3.384, 1.302], [4.895, 1.838, 8.264], [2.68, 0.971, 6.804], [1.02, 5.596, 5.35], [2.072, 2.412, 9.256], [1.584, 1.472, 1.377], [9.397, 5.607, 3.703], [6.985, 7.448, 8.482], [3.71, 5.337, 2.425], [7.942, 7.692, 2.896], [9.397, 4.99, 6.395], [2.933, 0.068, 9.636], [8.029, 0.55, 0.002], [0.992, 8.048, 6.081], [2.82, 7.022, 7.582], [3.914, 4.114, 7.75], [0.404, 0.022, 6.646], [4.447, 8.688, 6.235], [0.666, 0.012, 3.678], [6.05, 2.227, 2.866], [8.186, 1.613, 6.856], [6.889, 9.442, 5.191], [0.879, 9.15, 0.932], [2.336, 3.631, 5.856], [1.655, 4.067, 0.308], [8.272, 0.876, 4.099], [2.493, 6.534, 10.309], [10.486, 0.538, 9.661], [9.446, 7.334, 7.453], [6.598, 4.491, 7.123], [9.177, 7.847, 0.256], [10.322, 8.121, 3.539], [5.185, 8.182, 3.184], [1.065, 6.724, 1.896], [4.562, 8.716, 9.893], [10.495, 2.48, 5.115], [6.449, 8.178, 0.809], [1.126, 9.091, 8.704], [8.904, 9.821, 8.21], [9.703, 2.773, 10.452], [7.403, 2.825, 9.243], [5.045, 0.692, 0.212], [2.445, 1.72, 4.261], [4.928, 1.06, 5.291], [6.263, 10.081, 8.09], [9.376, 2.707, 2.686], [7.375, 6.716, 5.937], [10.558, 2.458, 7.971], [1.293, 4.772, 8.211], [9.564, 4.878, 9.162], [8.905, 5.198, 1.292], [4.265, 0.123, 2.928], [7.092, 5.269, 9.612]], "Ti": [[1.646, 0.284, 5.194], [8.37, 4.06, 10.431], [10.53, 8.918, 7.31], [2.181, 5.407, 1.393], [2.949, 5.634, 8.597], [0.496, 3.613, 9.518], [5.91, 7.032, 9.952], [6.298, 7.055, 2.351], [8.626, 2.186, 5.259], [4.926, 0.104, 9.01], [8.394, 4.277, 2.984], [3.011, 7.675, 5.812], [4.419, 1.829, 3.573]]}}, "run_times": ["melt and quench on the learned potential PET-MAD-S 1.6, 6 runs (99 to 102 atoms): 4,121 to 4,817 s each on 4 vCPUs (Intel Xeon).", "r²SCAN+rVV10 relaxation in VASP, 6 runs (99 to 102 atoms): 651 to 1,808 s each on 16 vCPUs (AMD EPYC, Intel Xeon).", "r²SCAN response to a field in VASP, 4 runs (102 atoms): 1,065 to 2,160 s each on 16 vCPUs (AMD EPYC, Intel Xeon).", "r²SCAN+rVV10 force constants in VASP, 4 runs (102 atoms): 607 to 870 s each on 16 vCPUs (AMD EPYC, Intel Xeon).", "r²SCAN+rVV10 elastic constants in VASP, 6 runs (99 to 102 atoms): 1,079 to 1,830 s each on 16 vCPUs (AMD EPYC, Intel Xeon).", "HSE06 levels in VASP, 4 runs (102 atoms): 193 to 242 s each on 16 vCPUs (Intel Xeon).", "r²SCAN optical spectrum in VASP, 4 runs (102 atoms): 663 to 1,268 s each on 16 vCPUs (AMD EPYC, Intel Xeon)."]}